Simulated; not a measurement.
{"series": "Scattering at Pd2Si(0001), ending in Pd and Si that lies 1.75 Å above the next layer, of Pd and Si (cut 1), under a thin layer or a sheet", "what_changes": "the layer", "about": "These values are gathered from the members' own records, and the series may have further members that aren't given here. A pair of members is compared in the methods that have both. The methods disagree on it if two put it in opposite orders, each by more than any stated margin, and it's otherwise too close to tell if one is within that margin. Signs are counted likewise. A percentage is null where the mean size is within the margin. Agreement between methods doesn't show that they're right.", "quantities": [{"quantity": "drift_lost", "methods_and_checks": ["Plane-wave PAW DFT in the DFT code gave the probabilities with which the face reflects each Bloch state at the Fermi level of a half-infinite crystal into each other one. Boltzmann's equation then gave what that costs a current along the face, with the crystal's own band velocities and one mean free path for all states. Nothing is fitted. Structures were relaxed in r²SCAN (with rVV10 under a sheet), in cells about 1 nm wide, but for steps and ordered layers. A learned potential first relaxed any defects and roughness, and annealed or melted any cover that was laid at random, which may have ordered. All methods share those structures. Faces and their endings were chosen by their geometry, and not by their energies. drift_lost is 0 for a face that keeps every electron's velocity along it, and 1 for a diffuse one, and it passes 1 where electrons are turned back. One minus it is the specularity that gives a thick film the same resistivity under Fuchs' boundary condition on this crystal's own Fermi surface. That isn't the one that the free-electron formula would fit, nor the share that keeps its wavevector. The added resistivity times the thickness is for one such face on a film that is much thicker than the mean free path, and doesn't depend on that path. Both are means over the current's directions in the face, unless one is named. A point defect's cross-section is the rise in drift_lost over the flat bare face's, times the area for each defect. The atoms are frozen. Left out are roughness on scales beyond the cell, any conduction by surface states or by a covering layer itself, collisions while an electron lingers at the face, and a thin film's own quantised bands. This method missed its lab check. The main method differed from 14 measured rises in resistivity of thin single-crystal films, of 6 elemental metals, by a factor of 1.8 on average (all too low), with a guessed roughness or cover and the other face diffuse. In the one magnet it was over fourfold too low. It differed from 12 measured effects of covering or roughening a face by a factor of 2.0 on average, and on differences between one metal's covers did hardly better than predicting none. Nearly all of those measurements are from one laboratory. No compound has a firm check. Earlier calculations of scattering at faces missed too. For adsorbates in eight small cells, a cutoff of 570 eV, a thicker slab and a denser self-consistent mesh each moved drift_lost by at most 1.5%, four times the summed k-points by at most 3% (but one bare face's by 7%), and a deeper and finer relaxation by at most 6%. Cells 1.5 times as wide moved it by at most 3% for four rough faces and by +13% for an oxidised one, and raised four lone adsorbates' cross-sections by 0 to 23%. A smearing of 0.2 eV can itself change a face's reflections. Quantum wave packets, in tight-binding models fitted to DFT, were run on wide unrelaxed films 4 to 10 nm thick, with a lifetime of 15 fs. Their rise over the bulk's resistivity was the following multiple of this model's for the same finite film: 1.07 to 1.4 for rough Cu(111) and Cu(100), 1.4 to 1.6 for rough Rh(111), 1.6 to 2.4 for rough Mo(100), 0.8 to 0.9 for flat Cu(111), 1.2 to 1.3 for flat Rh(111), and 1.6 to 1.9 for flat Mo(100). On flat Cu(100) they gave a rise of 2 to 4%, where this model gives under 0.5%."], "members": [{"member": "flat and bare", "r²SCAN": 0.061, "PBEsol": 0.061, "LAK": 0.058}, {"member": "a thin quenched layer of Al2O3", "r²SCAN": 0.613, "PBEsol": 0.621, "LAK": 0.604}, {"member": "a thin quenched layer of SiO2", "note": "Its two samples' drift_lost differs by 0.24.", "r²SCAN": 0.66, "PBEsol": 0.673, "LAK": 0.648}, {"member": "a thin quenched layer of TiN", "note": "So thin a layer of TiN can crystallise as it cools, and its scattering then hangs on how its count of atoms fits the cell. Sample 2 of the layer is at least partly crystalline: in its most ordered slice of 16 heavy atoms, the strongest Bragg peak off the normal is 0.92 of the way from that of random places to a lattice's.", "r²SCAN": 0.824, "PBEsol": 0.841, "LAK": 0.811}], "agreement": {"margin": 0.02, "all methods": {"on_each_member's_sign": {"agree": 4, "disagree": 0}, "on_each_pair's_order": {"agree": 6, "disagree": 0}}, "PBEsol against r²SCAN": {"on_each_member's_sign": {"agree": 4, "disagree": 0}, "on_each_pair's_order": {"agree": 6, "disagree": 0}, "mean_difference": 0.0095, "mean_absolute_difference_as_percent_of_the_mean_size": 1.8, "mean_absolute_difference_in_changes_between_members_as_percent_of_their_mean_size": 2.4}, "LAK against r²SCAN": {"on_each_member's_sign": {"agree": 4, "disagree": 0}, "on_each_pair's_order": {"agree": 6, "disagree": 0}, "mean_difference": -0.00925, "mean_absolute_difference_as_percent_of_the_mean_size": 1.7, "mean_absolute_difference_in_changes_between_members_as_percent_of_their_mean_size": 1.4}}}]}